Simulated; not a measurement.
{"material": "amorphous SiO₂/largely crystalline HfO₂ with an oxide layer of 75% W and 25% Ce", "family": "dipole layers between amorphous silica and largely crystalline hafnia", "design": {"dopant": "W", "codopant": "Ce", "share": 25}, "added_cations_1e14_per_cm2": {"Ce": 1.81, "W": 5.44}, "method": "Learned potentials made this structure. NEP89 quenched the two films, and PET-MAD relaxed them, and then, with every mass set to 25 u, melted the middle of the stack at 5000 K, held it at 3200 K for 4.5 ps, cooled it to 1400 K in 9 ps and then to 100 K, and relaxed it. r²SCAN at 500 eV (PAW, Γ point, dipole correction) then relaxed it for up to 12 steps, towards 0.12 eV/Å. Atoms tagged 0 stayed where the potentials put them, and those tagged 2 moved as one body. The undoped stacks' and crystalline oxides' values were calculated beforehand in the DFT code, with the same PAW files. A threshold shift is the vacuum step of a blank, which is the same stack with a layer of HfO₂, less this stack's.", "check_against_measurements": "This method missed its check: for six elements, differences between mean shifts were 0.32 V off, where 0.25 was allowed and predicting no change gives 0.44. That supports a large change's direction, and not its size. The other quantities are unchecked. No measured shift was compared for Ce. No measured shift was compared for W.", "limits": "There is no silicon channel, gate metal or fixed charge, and the layer was put at the interface by hand. The potentials have no explicit long-range electrostatics. PET-MAD's energies favour large dipoles more than r²SCAN's do, so it probably exaggerates differences between layers. The slab's free faces can set its gap. The melt's height is fixed by an assumed volume for each oxide, which the added thickness mostly repeats.", "note": "This is one small glass. Its step scatters from glass to glass by 0.6 to 1.2 V, depending on the layer, so only the mean of many is a prediction. A state's shares are as the DFT code divides it among the atoms, and another division would give other shares.", "zero_of_the_shifts": "The blank only adds HfO₂ to HfO₂, which should shift nothing, yet its vacuum step lies 0.26 ± 0.05 V from that of the stack with no layer, for an unknown cause. So the zero of these shifts is unsure by about that much, and those from the blank were mostly more negative than the measured ones.", "threshold_shift_of_all_cells_V": {"mean": -0.38, "standard_error": 0.066, "cells": 123, "mean_from_the_stack_with_no_layer": -0.108}, "r2SCAN": {"vacuum_step_hafnia_less_silica_eV": -0.708, "slab_gap_eV": 1.144, "highest_filled_state_shares": {"Si": 0.0, "O": 0.95, "Hf": 0.05, "W": 0.0, "Ce": 0.0}, "lowest_empty_state_shares": {"Si": 0.0, "O": 0.03, "Hf": 0.0, "W": 0.0, "Ce": 0.97}, "threshold_shift_V": -0.688, "largest_force_left_eV_per_angstrom": 3.089, "dopants": {"Ce": {"effective_coordination_number": 4.07, "oxygen_bond_angstrom": 2.151, "share_of_its_oxygens_on_Si": 0.56, "share_of_its_oxygens_on_Hf": 0.0}, "W": {"effective_coordination_number": 4.09, "oxygen_bond_angstrom": 1.811, "share_of_its_oxygens_on_Si": 0.12, "share_of_its_oxygens_on_Hf": 0.38}}, "Si_O_Si_bridges": 44, "oxygens_on_one_Si": 8, "O_O_bonds": 0}, "structure_from_the_learned_potentials": {"cell_angstrom": [10.5, 10.5, 30.0], "elements": "Si O O Si O O O O O O O O O O Si O O O O Si O Si O Si O O O Si O O Si O Si Si O O O O O Si O O Si Si Si Si Si O O O O O O Si Si O O O Si Si Si Si O O O O O O Si Si O O O O Hf O O Hf Hf O O Hf O O O O O Hf Hf O O Hf Hf O O Hf O O O O O Hf O O O Hf Hf Hf O O Hf O O O Hf O O O O O O O O Hf O Hf Hf Hf Hf O O O O O O O O Hf Hf Hf Hf O O O W O O W O O W Ce O O O O O W O O Ce W O W O O O O O O O O O O", "tags": "100111110011010010000000101011011001100100010100000110010011110011111001221221222221111112221121211121212221121212221122112211212111221212221111111111111111111111111111111111", "positions_angstrom": [[5.351, 5.162, 9.707], [6.033, 1.217, 6.125], [3.886, 8.082, 8.441], [3.613, 2.846, 11.1], [2.902, 8.013, 11.559], [8.923, 7.028, 10.254], [9.723, 0.286, 10.03], [6.84, 4.784, 10.231], [4.447, 2.524, 7.852], [1.002, 2.716, 5.088], [0.747, 1.482, 15.27], [7.725, 2.53, 11.256], [8.086, 0.843, 7.811], [1.397, 8.004, 9.526], [3.244, 1.565, 8.381], [6.092, 9.52, 7.657], [2.616, 3.218, 12.313], [9.304, 9.105, 7.86], [6.905, 5.936, 5.854], [1.547, 9.244, 5.692], [5.449, 5.414, 8.104], [9.769, 4.477, 8.321], [0.288, 3.91, 7.22], [2.596, 6.413, 5.815], [9.557, 1.188, 12.552], [10.462, 9.365, 5.413], [7.572, 9.482, 9.776], [6.982, 0.121, 6.827], [4.831, 1.931, 11.71], [4.264, 4.135, 10.298], [2.14, 1.703, 5.703], [9.223, 4.698, 11.371], [4.423, 7.923, 11.128], [4.805, 9.402, 8.628], [7.857, 9.764, 5.759], [8.851, 3.408, 9.098], [5.216, 7.925, 12.571], [8.753, 5.523, 7.63], [1.642, 5.239, 5.217], [4.792, 8.818, 13.905], [5.622, 3.816, 5.952], [9.032, 7.354, 5.796], [8.516, 5.862, 6.066], [8.174, 2.043, 12.731], [4.952, 2.414, 6.301], [9.834, 10.352, 11.618], [9.152, 8.893, 6.224], [4.192, 6.049, 5.795], [2.104, 0.169, 5.151], [2.278, 7.878, 5.11], [9.487, 4.816, 5.206], [2.89, 1.973, 9.901], [0.749, 9.513, 11.702], [5.515, 5.344, 6.468], [2.284, 7.912, 8.192], [5.029, 9.2, 10.275], [2.138, 6.531, 7.37], [2.01, 1.713, 7.339], [8.702, 10.218, 8.89], [1.348, 8.111, 11.138], [10.037, 5.952, 10.701], [8.139, 3.855, 10.478], [3.814, 0.082, 8.219], [1.738, 9.137, 7.295], [0.208, 5.277, 9.391], [0.596, 6.754, 11.643], [5.058, 6.611, 10.43], [5.781, 8.384, 15.084], [5.227, 1.366, 13.191], [0.465, 4.179, 5.63], [3.65, 2.209, 5.353], [8.204, 3.108, 16.859], [7.353, 10.05, 24.846], [2.105, 3.039, 24.863], [7.701, 8.238, 20.756], [2.105, 10.044, 24.851], [4.548, 6.536, 24.912], [2.423, 8.28, 20.777], [5.977, 3.039, 23.371], [9.792, 3.043, 24.909], [7.352, 3.046, 24.839], [0.732, 10.044, 23.379], [9.794, 6.546, 24.903], [10.365, 6.043, 17.388], [5.515, 6.731, 17.428], [5.919, 4.715, 14.23], [5.394, 2.875, 17.396], [4.934, 3.21, 19.529], [7.673, 4.766, 20.735], [2.104, 6.546, 24.861], [4.548, 3.034, 24.907], [0.734, 3.046, 23.388], [2.443, 4.848, 20.822], [6.255, 2.934, 21.132], [10.117, 4.794, 23.094], [4.99, 9.977, 19.578], [2.141, 8.292, 22.899], [1.43, 1.513, 19.063], [4.128, 1.313, 19.38], [6.306, 4.794, 19.309], [7.389, 8.294, 22.894], [10.328, 6.546, 19.503], [10.116, 8.295, 23.088], [1.001, 6.595, 21.252], [2.144, 4.796, 22.906], [8.647, 8.294, 24.476], [3.397, 1.287, 24.484], [7.787, 1.27, 20.829], [3.551, 6.544, 21.053], [7.391, 4.802, 22.89], [2.529, 1.315, 20.786], [4.548, 10.036, 24.91], [8.784, 9.972, 21.052], [9.794, 10.044, 24.902], [8.644, 1.294, 24.473], [7.388, 1.295, 22.888], [7.802, 6.378, 13.079], [6.262, 6.571, 21.204], [10.116, 1.297, 23.089], [4.861, 1.287, 23.088], [1.005, 10.118, 21.153], [6.783, 1.14, 18.963], [4.866, 4.79, 23.096], [3.396, 8.286, 24.485], [0.197, 4.32, 15.34], [5.011, 6.522, 19.516], [8.644, 4.794, 24.476], [10.24, 9.916, 19.526], [5.978, 10.04, 23.377], [8.8, 3.096, 21.092], [3.52, 10.035, 21.057], [8.813, 6.453, 20.918], [2.141, 1.299, 22.9], [4.864, 8.288, 23.094], [1.041, 4.809, 19.441], [7.354, 6.545, 24.855], [8.425, 3.402, 13.631], [0.735, 6.545, 23.384], [5.983, 6.54, 23.382], [3.4, 4.787, 24.49], [10.333, 3.069, 19.674], [6.271, 10.097, 21.18], [3.885, 8.282, 19.329], [2.383, 10.297, 16.794], [6.89, 1.943, 17.272], [6.806, 0.831, 15.981], [0.598, 8.377, 15.438], [2.208, 8.642, 15.929], [4.321, 2.134, 14.283], [9.058, 4.648, 19.03], [6.168, 8.336, 16.953], [2.378, 2.935, 14.542], [2.583, 2.55, 16.588], [6.854, 1.364, 13.335], [8.729, 9.331, 12.216], [2.675, 7.334, 16.923], [3.263, 8.559, 14.375], [7.6, 4.991, 14.149], [9.335, 1.296, 19.48], [0.1, 3.001, 17.533], [7.446, 8.023, 11.297], [1.169, 1.295, 17.016], [9.117, 8.258, 19.255], [9.712, 4.523, 16.773], [3.538, 3.106, 21.048], [1.086, 8.257, 19.26], [8.215, 5.394, 15.812], [5.229, 9.798, 17.484], [7.868, 8.451, 16.898], [3.798, 4.845, 19.213], [1.041, 2.959, 21.288], [10.408, 0.091, 17.513], [4.864, 10.298, 13.322], [6.406, 8.303, 19.206]]}, "structure_after_r2SCAN": {"cell_angstrom": [10.5, 10.5, 30.0], "elements": "Si O O Si O O O O O O O O O O Si O O O O Si O Si O Si O O O Si O O Si O Si Si O O O O O Si O O Si Si Si Si Si O O O O O O Si Si O O O Si Si Si Si O O O O O O Si Si O O O O Hf O O Hf Hf O O Hf O O O O O Hf Hf O O Hf Hf O O Hf O O O O O Hf O O O Hf Hf Hf O O Hf O O O Hf O O O O O O O O Hf O Hf Hf Hf Hf O O O O O O O O Hf Hf Hf Hf O O O W O O W O O W Ce O O O O O W O O Ce W O W O O O O O O O O O O", "tags": "100111110011010010000000101011011001100100010100000110010011110011111001221221222221111112221121211121212221121212221122112211212111221212221111111111111111111111111111111111", "positions_angstrom": [[5.447, 5.16, 9.705], [6.033, 1.217, 6.125], [3.886, 8.082, 8.441], [3.733, 2.809, 11.023], [2.98, 7.831, 11.577], [8.895, 6.955, 10.238], [9.852, 0.226, 9.992], [6.912, 4.707, 10.197], [4.447, 2.524, 7.852], [1.002, 2.716, 5.088], [2.042, 1.56, 14.916], [7.814, 2.431, 11.192], [8.086, 0.843, 7.811], [1.436, 7.988, 9.542], [3.244, 1.565, 8.381], [6.092, 9.52, 7.657], [2.914, 3.33, 12.308], [9.304, 9.105, 7.86], [6.905, 5.936, 5.854], [1.547, 9.244, 5.692], [5.449, 5.414, 8.104], [9.769, 4.477, 8.321], [0.288, 3.91, 7.22], [2.596, 6.413, 5.815], [9.661, 1.119, 12.51], [10.462, 9.365, 5.413], [7.611, 9.565, 9.841], [6.982, 0.121, 6.827], [4.893, 1.768, 11.495], [4.363, 4.107, 10.229], [2.14, 1.703, 5.703], [9.284, 4.643, 11.372], [4.503, 7.909, 11.145], [4.805, 9.402, 8.628], [7.857, 9.764, 5.759], [8.909, 3.362, 9.076], [5.314, 8.065, 12.567], [8.753, 5.523, 7.63], [1.642, 5.239, 5.217], [4.974, 8.917, 13.961], [5.622, 3.816, 5.952], [9.032, 7.354, 5.796], [8.516, 5.862, 6.066], [8.198, 1.826, 12.649], [4.952, 2.414, 6.301], [10.017, 10.309, 11.579], [9.152, 8.893, 6.224], [4.192, 6.049, 5.795], [2.104, 0.169, 5.151], [2.278, 7.878, 5.11], [9.487, 4.816, 5.206], [2.863, 1.996, 9.885], [0.96, 9.518, 11.672], [5.515, 5.344, 6.468], [2.284, 7.912, 8.192], [5.031, 9.189, 10.263], [2.138, 6.531, 7.37], [2.01, 1.713, 7.339], [8.741, 10.233, 8.899], [1.436, 8.061, 11.151], [10.045, 5.929, 10.697], [8.209, 3.783, 10.471], [3.814, 0.082, 8.219], [1.738, 9.137, 7.295], [0.218, 5.28, 9.381], [0.581, 6.76, 11.64], [5.192, 6.597, 10.481], [6.338, 8.768, 14.849], [5.391, 1.233, 12.952], [0.465, 4.179, 5.63], [3.65, 2.209, 5.353], [9.091, 3.048, 16.659], [8.403, 10.219, 24.395], [3.155, 3.208, 24.412], [8.754, 8.399, 20.309], [3.155, 10.212, 24.4], [5.598, 6.705, 24.461], [3.466, 8.493, 20.284], [7.027, 3.208, 22.921], [10.842, 3.212, 24.458], [8.402, 3.215, 24.388], [1.782, 10.213, 22.928], [10.844, 6.715, 24.452], [11.23, 6.015, 16.958], [6.436, 6.976, 16.966], [6.196, 4.834, 14.752], [6.352, 2.815, 16.933], [5.974, 3.388, 19.06], [8.682, 4.909, 20.282], [3.155, 6.715, 24.411], [5.598, 3.203, 24.456], [1.784, 3.214, 22.937], [3.481, 5.02, 20.361], [7.304, 3.113, 20.658], [11.168, 4.963, 22.643], [6.083, 10.21, 19.176], [3.191, 8.46, 22.448], [2.42, 1.583, 18.703], [5.151, 1.487, 18.968], [7.32, 4.977, 18.83], [8.439, 8.462, 22.443], [11.342, 6.692, 19.02], [11.166, 8.464, 22.637], [2.035, 6.868, 20.732], [3.194, 4.965, 22.455], [9.697, 8.463, 24.025], [4.447, 1.455, 24.034], [8.844, 1.442, 20.414], [4.581, 6.759, 20.546], [8.441, 4.97, 22.439], [3.594, 1.496, 20.374], [5.598, 10.205, 24.459], [9.84, 10.125, 20.627], [10.844, 10.213, 24.451], [9.694, 1.463, 24.022], [8.438, 1.464, 22.437], [7.708, 6.187, 12.953], [7.3, 6.758, 20.722], [11.166, 1.466, 22.638], [5.911, 1.456, 22.637], [2.068, 10.2, 20.697], [7.839, 1.178, 18.609], [5.916, 4.959, 22.646], [4.447, 8.455, 24.034], [1.018, 4.324, 14.902], [6.029, 6.681, 19.041], [9.694, 4.963, 24.026], [11.267, 10.129, 19.106], [7.028, 10.209, 22.926], [9.848, 3.27, 20.706], [4.59, 10.201, 20.638], [9.851, 6.604, 20.44], [3.191, 1.468, 22.449], [5.915, 8.457, 22.643], [2.045, 4.972, 19.026], [8.404, 6.714, 24.404], [8.135, 3.187, 13.591], [1.785, 6.714, 22.934], [7.033, 6.709, 22.931], [4.45, 4.956, 24.039], [11.347, 3.232, 19.267], [7.334, 10.223, 20.767], [4.946, 8.527, 18.802], [3.452, 10.305, 16.735], [7.807, 1.818, 16.824], [8.015, 0.941, 15.338], [1.271, 8.149, 15.929], [2.858, 8.371, 16.438], [5.085, 2.375, 14.03], [10.034, 4.744, 18.623], [7.178, 8.577, 16.581], [3.271, 3.405, 14.497], [3.521, 2.797, 16.512], [6.962, 0.799, 12.86], [9.012, 9.198, 12.176], [3.496, 6.81, 16.971], [3.677, 8.348, 14.761], [7.754, 4.918, 14.198], [10.369, 1.464, 19.088], [1.046, 3.111, 17.152], [7.562, 8.064, 11.36], [2.33, 1.289, 16.682], [10.188, 8.438, 18.815], [10.558, 4.495, 16.385], [4.604, 3.296, 20.597], [2.198, 8.481, 18.562], [8.925, 5.296, 15.503], [6.526, 10.252, 17.09], [8.817, 8.526, 16.171], [4.828, 5.003, 18.762], [2.113, 3.125, 20.84], [11.353, 0.309, 17.081], [4.596, 10.388, 13.415], [7.484, 8.501, 18.688]]}, "run_times": ["melt and quench of 2 cells with the learned potential PET-MAD, 64 runs (174 atoms): 2,205 to 5,605 s each on 4 vCPUs (AMD EPYC, Intel Xeon).", "r²SCAN relaxation, 128 runs (174 atoms): 479 to 16,549 s each on 16 vCPUs (AMD EPYC, Intel Xeon).", "HSE06 single point, 4 runs (174 atoms): 662 to 1,140 s each on 16 vCPUs (AMD EPYC, Intel Xeon)."]}